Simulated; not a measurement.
{"series": "Guests at the coincidence interface of Rh(111) with TiN(001)", "what_changes": "the guest", "about": "These values are gathered from the members' own records, and the series may have further members that aren't given here. A pair of members is compared in the methods that have both. The methods disagree on it if two put it in opposite orders, each by more than any stated margin, and it's otherwise too close to tell if one is within that margin. Signs are counted likewise. A percentage is null where the mean size is within the margin. Agreement between methods doesn't show that they're right.", "quantities": [{"quantity": "segregation energy, in eV: the guest's lowest form at the interface less its lowest in the bulk, so negative where it's bound", "methods_and_checks": [{"for": ["H", "B", "C", "N", "O", "F", "Al", "Si", "P", "S", "Cl", "Ti", "Ni", "Cu", "Zn", "Mo", "Ru", "W"], "about": "r²SCAN relaxations, from a learned potential's search, with the other methods as single points on those structures, scaled to their own lattices. They're at 0 K, with one guest in a small periodic cell. In our tests on 6 cases at interfaces, twice the area moved the lowest segregation energy by 0.04 eV on average (8% of the mean size, and at most 0.11 eV), and the change in the work of separation by 0.07 eV on average (8% of the mean size, and at most 0.18 eV). Harder searches on other potentials found a form over 0.05 eV lower, in the bulk or at the interface, in none of 20 random cases, and on the faces in 4 of 20. None of those tests had a compound wire or SiO2. Too few measurements could be compared to pass or fail our segregation energies at interfaces. Against the only one, a loosely measured enthalpy at Al's interface with Al₂O₃, r²SCAN bound the guest too weakly, by 57% of the measured size."}, {"for": ["Mn", "Co"], "about": "r²SCAN relaxations, from a learned potential's search, with the other methods as single points on those structures, scaled to their own lattices. They're at 0 K, with one guest in a small periodic cell. In our tests on 6 cases at interfaces, twice the area moved the lowest segregation energy by 0.04 eV on average (8% of the mean size, and at most 0.11 eV), and the change in the work of separation by 0.07 eV on average (8% of the mean size, and at most 0.18 eV). Harder searches on other potentials found a form over 0.05 eV lower, in the bulk or at the interface, in none of 20 random cases, and on the faces in 4 of 20. None of those tests had a compound wire or SiO2. Too few measurements could be compared to pass or fail our segregation energies at interfaces. Against the only one, a loosely measured enthalpy at Al's interface with Al₂O₃, r²SCAN bound the guest too weakly, by 57% of the measured size."}], "members": [{"member": "H", "r²SCAN": -0.24, "PBEsol": -0.26, "RPBE": -0.23}, {"member": "B", "r²SCAN": -1.05, "PBEsol": -1.21, "RPBE": -1.03}, {"member": "C", "r²SCAN": -0.66, "PBEsol": -0.83, "RPBE": -0.66}, {"member": "N", "r²SCAN": -1.18, "PBEsol": -1.1, "RPBE": -1.15}, {"member": "O", "r²SCAN": -2.04, "PBEsol": -2.08, "RPBE": -1.96}, {"member": "F", "r²SCAN": -2.52, "PBEsol": -2.58, "RPBE": -2.42}, {"member": "Al", "r²SCAN": -0.14, "PBEsol": -0.16, "RPBE": -0.13}, {"member": "Si", "note": "In PBEsol, at the interface, there's no value. Another form or spin state lies over 0.05 eV below r²SCAN's lowest there, in that method.", "r²SCAN": -0.16, "RPBE": -0.26}, {"member": "P", "r²SCAN": -0.99, "PBEsol": -1.15, "RPBE": -1.01}, {"member": "S", "r²SCAN": -1.19, "PBEsol": -1.37, "RPBE": -1.13}, {"member": "Cl", "r²SCAN": -1.7, "PBEsol": -1.72, "RPBE": -1.63}, {"member": "Ti", "r²SCAN": -0.14, "PBEsol": -0.17, "RPBE": -0.14}, {"member": "Mn", "r²SCAN": -0.12, "PBEsol": -0.04, "RPBE": -0.08}, {"member": "Co", "r²SCAN": -0.13, "PBEsol": -0.16, "RPBE": -0.12}, {"member": "Ni", "r²SCAN": -0.18, "PBEsol": -0.19, "RPBE": -0.16}, {"member": "Cu", "r²SCAN": -0.25, "PBEsol": -0.26, "RPBE": -0.22}, {"member": "Zn", "r²SCAN": -0.2, "PBEsol": -0.23, "RPBE": -0.18}, {"member": "Mo", "r²SCAN": -0.11, "PBEsol": -0.15, "RPBE": -0.11}, {"member": "Ru", "r²SCAN": 0.01, "PBEsol": -0.01, "RPBE": 0.01}, {"member": "W", "r²SCAN": -0.13, "PBEsol": -0.18, "RPBE": -0.13}], "agreement": {"margin": 0.05, "RPBE against r²SCAN": {"on_each_member's_sign": {"agree": 19, "disagree": 0, "too_close_to_tell": 1}, "on_each_pair's_order": {"agree": 151, "disagree": 0, "too_close_to_tell": 39}, "mean_difference": 0.019, "mean_absolute_difference_as_percent_of_the_mean_size": 4.7, "mean_absolute_difference_in_changes_between_members_as_percent_of_their_mean_size": 5.7}, "PBEsol against r²SCAN": {"on_each_member's_sign": {"agree": 17, "disagree": 0, "too_close_to_tell": 2}, "on_each_pair's_order": {"agree": 142, "disagree": 1, "too_close_to_tell": 28}, "mean_difference": -0.0468, "mean_absolute_difference_as_percent_of_the_mean_size": 9.3, "mean_absolute_difference_in_changes_between_members_as_percent_of_their_mean_size": 9.9}}}, {"quantity": "change in the ideal work of separation, in eV for each guest, when the interface is parted into two free faces, with the guest on the face of the wire", "methods_and_checks": [{"for": ["H", "B", "C", "N", "O", "F", "Al", "Si", "P", "S", "Cl", "Ti", "Ni", "Cu", "Zn", "Mo", "Ru", "W"], "about": "r²SCAN relaxations, from a learned potential's search, with the other methods as single points on those structures, scaled to their own lattices. They're at 0 K, with one guest in a small periodic cell. In our tests on 6 cases at interfaces, twice the area moved the lowest segregation energy by 0.04 eV on average (8% of the mean size, and at most 0.11 eV), and the change in the work of separation by 0.07 eV on average (8% of the mean size, and at most 0.18 eV). Harder searches on other potentials found a form over 0.05 eV lower, in the bulk or at the interface, in none of 20 random cases, and on the faces in 4 of 20. None of those tests had a compound wire or SiO2. This sort missed its lab check, of the sign of a guest's effect on adhesion. With the guest in the lowest form that counted on either face, r²SCAN (in some cases r²SCAN+rVV10) had the right sign in 12 of 13 cases where it lowers a measured adhesion, and in 6 of 11 where it raises one (3 of 11 before we found values on oxides' faces unsound, and stopped counting them). With the guest kept on the wire's face those were 9 of 13 and 9 of 11. Most of the measurements are loose, and a bare face can be far more reactive than a real one."}, {"for": ["Mn", "Co"], "about": "r²SCAN relaxations, from a learned potential's search, with the other methods as single points on those structures, scaled to their own lattices. They're at 0 K, with one guest in a small periodic cell. In our tests on 6 cases at interfaces, twice the area moved the lowest segregation energy by 0.04 eV on average (8% of the mean size, and at most 0.11 eV), and the change in the work of separation by 0.07 eV on average (8% of the mean size, and at most 0.18 eV). Harder searches on other potentials found a form over 0.05 eV lower, in the bulk or at the interface, in none of 20 random cases, and on the faces in 4 of 20. None of those tests had a compound wire or SiO2. This sort missed its lab check, of the sign of a guest's effect on adhesion. With the guest in the lowest form that counted on either face, r²SCAN (in some cases r²SCAN+rVV10) had the right sign in 12 of 13 cases where it lowers a measured adhesion, and in 6 of 11 where it raises one (3 of 11 before we found values on oxides' faces unsound, and stopped counting them). With the guest kept on the wire's face those were 9 of 13 and 9 of 11. Most of the measurements are loose, and a bare face can be far more reactive than a real one."}], "members": [{"member": "H", "note": "In r²SCAN, on the faces, the cell without the guest is magnetic, which may be an artefact.", "r²SCAN": -0.63, "PBEsol": -0.55, "RPBE": -0.53}, {"member": "B", "note": "In r²SCAN, on the faces, the cell without the guest is magnetic, which may be an artefact.", "r²SCAN": 0.7, "PBEsol": 0.87, "RPBE": 0.75}, {"member": "C", "note": "In r²SCAN, on the faces, the cell without the guest is magnetic, which may be an artefact.", "r²SCAN": -0.12, "PBEsol": 0.14, "RPBE": 0.0}, {"member": "N", "note": "In r²SCAN, on the faces, the cell without the guest is magnetic, which may be an artefact.", "r²SCAN": -1.06, "PBEsol": -1.13, "RPBE": -1.03}, {"member": "O", "note": "In r²SCAN, on the faces, the cell without the guest is magnetic, which may be an artefact.", "r²SCAN": -1.2, "PBEsol": -1.49, "RPBE": -1.3}, {"member": "F", "note": "In r²SCAN, on the faces, the cell without the guest is magnetic, which may be an artefact.", "r²SCAN": -1.18, "PBEsol": -1.36, "RPBE": -1.17}, {"member": "Al", "note": "In r²SCAN, on the faces, the cell without the guest is magnetic, which may be an artefact.", "r²SCAN": -0.13, "PBEsol": -0.2, "RPBE": -0.06}, {"member": "Si", "note": "In PBEsol, at the interface, there's no value. Another form or spin state lies over 0.05 eV below r²SCAN's lowest there, in that method. In r²SCAN, on the faces, the cell without the guest is magnetic, which may be an artefact.", "r²SCAN": -0.38, "RPBE": -0.21}, {"member": "P", "note": "In r²SCAN, on the faces, the cell without the guest is magnetic, which may be an artefact.", "r²SCAN": -0.91, "PBEsol": -0.57, "RPBE": -0.79}, {"member": "S", "note": "In r²SCAN, on the faces, the cell without the guest is magnetic, which may be an artefact.", "r²SCAN": -2.33, "PBEsol": -2.09, "RPBE": -2.2}, {"member": "Cl", "note": "In r²SCAN, on the faces, the cell without the guest is magnetic, which may be an artefact.", "r²SCAN": -3.3, "PBEsol": -3.19, "RPBE": -3.1}, {"member": "Ti", "note": "In r²SCAN, on the faces, the cell without the guest is magnetic, which may be an artefact.", "r²SCAN": -0.23, "PBEsol": -0.17, "RPBE": -0.2}, {"member": "Mn", "note": "In r²SCAN, on the faces, the cell without the guest is magnetic, which may be an artefact.", "r²SCAN": -0.17, "PBEsol": -0.14, "RPBE": -0.1}, {"member": "Co", "note": "In r²SCAN, on the faces, the cell without the guest is magnetic, which may be an artefact.", "r²SCAN": -0.1, "PBEsol": 0.01, "RPBE": -0.05}, {"member": "Ni", "note": "In r²SCAN, on the faces, the cell without the guest is magnetic, which may be an artefact.", "r²SCAN": -0.02, "PBEsol": 0.12, "RPBE": 0.08}, {"member": "Cu", "note": "In r²SCAN, on the faces, the cell without the guest is magnetic, which may be an artefact. In r²SCAN, on the faces, the final single point has forces of up to 0.27 eV/Å, so the form may lie somewhat lower.", "r²SCAN": -0.12, "PBEsol": -0.16, "RPBE": -0.17}, {"member": "Zn", "note": "In r²SCAN, on the faces, the cell without the guest is magnetic, which may be an artefact.", "r²SCAN": -0.36, "PBEsol": -0.41, "RPBE": -0.38}, {"member": "Mo", "note": "In r²SCAN, on the faces, the cell without the guest is magnetic, which may be an artefact.", "r²SCAN": -0.21, "PBEsol": -0.15, "RPBE": -0.19}, {"member": "Ru", "note": "In r²SCAN, on the faces, the cell without the guest is magnetic, which may be an artefact.", "r²SCAN": -0.1, "PBEsol": -0.08, "RPBE": -0.09}, {"member": "W", "note": "In r²SCAN, on the faces, the cell without the guest is magnetic, which may be an artefact.", "r²SCAN": -0.2, "PBEsol": -0.13, "RPBE": -0.18}], "agreement": {"margin": 0.05, "RPBE against r²SCAN": {"on_each_member's_sign": {"agree": 17, "disagree": 0, "too_close_to_tell": 3}, "on_each_pair's_order": {"agree": 161, "disagree": 0, "too_close_to_tell": 29}, "mean_difference": 0.0565, "mean_absolute_difference_as_percent_of_the_mean_size": 10.9, "mean_absolute_difference_in_changes_between_members_as_percent_of_their_mean_size": 9.5}, "PBEsol against r²SCAN": {"on_each_member's_sign": {"agree": 16, "disagree": 1, "too_close_to_tell": 2}, "on_each_pair's_order": {"agree": 142, "disagree": 1, "too_close_to_tell": 28}, "mean_difference": 0.0521, "mean_absolute_difference_as_percent_of_the_mean_size": 18.3, "mean_absolute_difference_in_changes_between_members_as_percent_of_their_mean_size": 18.8}}}, {"quantity": "change in the ideal work of separation, in eV for each guest, when the interface is parted into two free faces, with the guest on the face of the other material", "methods_and_checks": [{"for": ["H", "B", "C", "N", "O", "F", "Al", "Si", "P", "S", "Cl", "Ti", "Ni", "Cu", "Zn", "Mo", "Ru", "W"], "about": "r²SCAN relaxations, from a learned potential's search, with the other methods as single points on those structures, scaled to their own lattices. They're at 0 K, with one guest in a small periodic cell. In our tests on 6 cases at interfaces, twice the area moved the lowest segregation energy by 0.04 eV on average (8% of the mean size, and at most 0.11 eV), and the change in the work of separation by 0.07 eV on average (8% of the mean size, and at most 0.18 eV). Harder searches on other potentials found a form over 0.05 eV lower, in the bulk or at the interface, in none of 20 random cases, and on the faces in 4 of 20. None of those tests had a compound wire or SiO2. This sort missed its lab check, of the sign of a guest's effect on adhesion. With the guest in the lowest form that counted on either face, r²SCAN (in some cases r²SCAN+rVV10) had the right sign in 12 of 13 cases where it lowers a measured adhesion, and in 6 of 11 where it raises one (3 of 11 before we found values on oxides' faces unsound, and stopped counting them). With the guest kept on the wire's face those were 9 of 13 and 9 of 11. Most of the measurements are loose, and a bare face can be far more reactive than a real one."}, {"for": ["Mn", "Co"], "about": "r²SCAN relaxations, from a learned potential's search, with the other methods as single points on those structures, scaled to their own lattices. They're at 0 K, with one guest in a small periodic cell. In our tests on 6 cases at interfaces, twice the area moved the lowest segregation energy by 0.04 eV on average (8% of the mean size, and at most 0.11 eV), and the change in the work of separation by 0.07 eV on average (8% of the mean size, and at most 0.18 eV). Harder searches on other potentials found a form over 0.05 eV lower, in the bulk or at the interface, in none of 20 random cases, and on the faces in 4 of 20. None of those tests had a compound wire or SiO2. This sort missed its lab check, of the sign of a guest's effect on adhesion. With the guest in the lowest form that counted on either face, r²SCAN (in some cases r²SCAN+rVV10) had the right sign in 12 of 13 cases where it lowers a measured adhesion, and in 6 of 11 where it raises one (3 of 11 before we found values on oxides' faces unsound, and stopped counting them). With the guest kept on the wire's face those were 9 of 13 and 9 of 11. Most of the measurements are loose, and a bare face can be far more reactive than a real one."}], "members": [{"member": "H", "note": "In r²SCAN, on the faces, the cell without the guest is magnetic, which may be an artefact.", "r²SCAN": 0.19, "PBEsol": 0.58, "RPBE": 0.3}, {"member": "B", "note": "In r²SCAN, on the faces, the cell without the guest is magnetic, which may be an artefact.", "r²SCAN": 2.92, "PBEsol": 3.19, "RPBE": 2.97}, {"member": "C", "note": "In r²SCAN, on the faces, the cell without the guest is magnetic, which may be an artefact.", "r²SCAN": 1.99, "PBEsol": 2.33, "RPBE": 2.03}, {"member": "N", "note": "In r²SCAN, on the faces, the cell without the guest is magnetic, which may be an artefact.", "r²SCAN": 0.42, "PBEsol": 0.43, "RPBE": 0.33}, {"member": "O", "note": "In r²SCAN, on the faces, the cell without the guest is magnetic, which may be an artefact.", "r²SCAN": -2.12, "PBEsol": -1.89, "RPBE": -2.28}, {"member": "F", "note": "In r²SCAN, on the faces, the cell without the guest is magnetic, which may be an artefact.", "r²SCAN": -2.92, "PBEsol": -2.92, "RPBE": -2.92}, {"member": "Al", "note": "In r²SCAN, on the faces, the cell without the guest is magnetic, which may be an artefact.", "r²SCAN": 3.19, "PBEsol": 3.14, "RPBE": 3.06}, {"member": "Si", "note": "In PBEsol, at the interface, there's no value. Another form or spin state lies over 0.05 eV below r²SCAN's lowest there, in that method. In r²SCAN, on the faces, the cell without the guest is magnetic, which may be an artefact.", "r²SCAN": 2.39, "RPBE": 2.43}, {"member": "P", "note": "In r²SCAN, on the faces, the cell without the guest is magnetic, which may be an artefact.", "r²SCAN": 1.3, "PBEsol": 1.72, "RPBE": 1.35}, {"member": "S", "note": "In r²SCAN, on the faces, the cell without the guest is magnetic, which may be an artefact.", "r²SCAN": -0.71, "PBEsol": 0.13, "RPBE": -0.66}, {"member": "Cl", "note": "In r²SCAN, on the faces, the cell without the guest is magnetic, which may be an artefact.", "r²SCAN": -3.65, "PBEsol": -3.19, "RPBE": -3.54}, {"member": "Ti", "note": "In r²SCAN, on the faces, the cell without the guest is magnetic, which may be an artefact.", "r²SCAN": 4.89, "PBEsol": 4.72, "RPBE": 4.49}, {"member": "Mn", "note": "In r²SCAN, on the faces, the cell without the guest is magnetic, which may be an artefact.", "r²SCAN": 2.87, "PBEsol": 3.25, "RPBE": 2.87}, {"member": "Co", "note": "In r²SCAN, on the faces, the cell without the guest is magnetic, which may be an artefact.", "r²SCAN": 2.5, "PBEsol": 2.91, "RPBE": 2.54}, {"member": "Ni", "note": "In r²SCAN, on the faces, the cell without the guest is magnetic, which may be an artefact.", "r²SCAN": 2.13, "PBEsol": 2.17, "RPBE": 1.85}, {"member": "Cu", "note": "In r²SCAN, on the faces, the cell without the guest is magnetic, which may be an artefact. In r²SCAN, on the faces, the final single point has forces of up to 0.27 eV/Å, so the form may lie somewhat lower.", "r²SCAN": 2.16, "PBEsol": 2.13, "RPBE": 1.82}, {"member": "Zn", "note": "In r²SCAN, on the faces, the cell without the guest is magnetic, which may be an artefact.", "r²SCAN": 2.02, "PBEsol": 1.98, "RPBE": 1.41}, {"member": "Mo", "note": "In r²SCAN, on the faces, the cell without the guest is magnetic, which may be an artefact.", "r²SCAN": 5.22, "PBEsol": 5.69, "RPBE": 5.12}, {"member": "Ru", "note": "In r²SCAN, on the faces, the cell without the guest is magnetic, which may be an artefact.", "r²SCAN": 2.99, "PBEsol": 3.39, "RPBE": 2.83}, {"member": "W", "note": "In r²SCAN, on the faces, the cell without the guest is magnetic, which may be an artefact.", "r²SCAN": 6.45, "PBEsol": 6.74, "RPBE": 6.22}], "agreement": {"margin": 0.05, "RPBE against r²SCAN": {"on_each_member's_sign": {"agree": 20, "disagree": 0}, "on_each_pair's_order": {"agree": 182, "disagree": 3, "too_close_to_tell": 5}, "mean_difference": -0.1, "mean_absolute_difference_as_percent_of_the_mean_size": 5.6, "mean_absolute_difference_in_changes_between_members_as_percent_of_their_mean_size": 7.2}, "PBEsol against r²SCAN": {"on_each_member's_sign": {"agree": 18, "disagree": 1}, "on_each_pair's_order": {"agree": 162, "disagree": 5, "too_close_to_tell": 4}, "mean_difference": 0.245, "mean_absolute_difference_as_percent_of_the_mean_size": 10.3, "mean_absolute_difference_in_changes_between_members_as_percent_of_their_mean_size": 9.5}}}]}